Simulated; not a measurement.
{"formula": "Y4GeCSb", "space_group": "Cmcm", "property": "plasma frequency and Fermi velocity", "method": {"name": "r²SCAN", "program": "The DFT code and BoltzTraP2 26.3.1", "known_error": "In our tests on 28 metals, its plasma frequencies missed the measured ones by 13% in the median and were mostly too high, most of all in the magnets Fe and FeSn, at 1.7 and 2.6 times the measured."}, "notes": ["BoltzTraP2 interpolated the bands from 754 irreducible k-points. The sums over the Fermi surface are at 300 K, without spin–orbit coupling. The plasma frequency is Drude's, unscreened. All electrons are taken to have one mean free path λ, which isn't calculated. Correlations that make electrons heavier are left out."], "structure": {"cell": {"a": 6.702, "b": 15.412, "c": 6.713}, "sites": [["Y", "4c", 0, 0.0824, 0.25], ["Y", "4c", 0, 0.4087, 0.25], ["Y", "8d", 0.25, 0.25, 0], ["Ge", "4c", 0, 0.8865, 0.25], ["C", "4c", 0, 0.2471, 0.25], ["Sb", "4c", 0, 0.6071, 0.25]], "relaxed_in": "r²SCAN", "starting_structure": "a calculated one from the Alexandria database"}, "values": {"plasma_frequency_eV": 2.37, "rms_fermi_velocity_1e5_m_per_s": 3.13, "resistivity_times_mean_free_path_1e-16_ohm_m2": 29.9, "lowest_plasma_frequency_eV": 2.27, "highest_plasma_frequency_eV": 2.49, "resistivity_times_mean_free_path_along_best_axis_1e-16_ohm_m2": 28.3, "resistivity_times_mean_free_path_along_worst_axis_1e-16_ohm_m2": 32.1}, "ground_state": {"method": "r²SCAN", "program": "dft", "energy_above_hull_meV_per_atom": 36, "magnetic_order": "none"}, "notes_on_the_results": {"notes": ["The plasma frequency is 2.49 eV along c, 2.32 along b and 2.27 along a, with a root mean square of 2.37. On their own k-mesh, these sums have 0.54 states per eV and atom at the Fermi level.", "The resistivity times λ is 28.3 × 10⁻¹⁶ Ω m² along c, 29.4 along b and 32.1 along a, with a harmonic mean of 29.9."]}, "run_times": {"this_property": ["r²SCAN single point with band energies, 7 runs (14 atoms, 144 k-points): from 14 s (bands at 117 k-points) to 38 s (bands at 754 k-points) on 16 vCPUs (AMD EPYC), summing to 2.8 min.", "BoltzTraP2, band interpolation and Boltzmann transport, 4 runs (14 atoms, 9 bands): from 2 s (117 irreducible k-points) to 5 s (754 irreducible k-points) on 4 vCPUs (Intel Xeon), summing to 13 s.", "Together these used 45 vCPU-minutes."]}}